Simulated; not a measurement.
{"formula": "Ba2LaCu2CoO7", "space_group": "Pmmm", "property": "refractive index and optical absorption", "method": {"name": "r²SCAN+U by independent particles, moved to HSE06's gap, without excitons, local fields, phonons or spin–orbit coupling", "program": "dft", "known_error": "We have no test on magnets, and in our tests on 54 other crystals with direct gaps over 1.2 eV, it missed the refractive index measured below the gap by 3% on average."}, "notes": ["HSE06 can hold up moments and open a false gap in a compound that is really a metal, as many with one d electron or a mixed valence are.", "The onsets share the error of HSE06's gap. In our tests on 44 magnetic insulators of 3d metals, HSE06 missed the measured gap, mostly an edge of absorption, by 0.7 eV on average, and was usually too wide.", "The remaining notes are on the crystal's structure and ground state.", "r²SCAN binds monovalent Cu in oxides too weakly against divalent Cu and the metal, by about 0.1 eV for each Cu atom in our test against measurement. So it makes Cu₂O unstable against CuO and Cu, though the real one is stable.", "r²SCAN+U can choose the wrong magnetic order, or give one to a crystal that really has none."], "caution": "Some of these results are doubtful; see the notes after them.", "values": {"refractive_index_at_long_wavelengths": 2.55, "electronic_permittivity": 6.53, "refractive_index_at_589_nm": 3.51, "refractive_index_at_589_nm_by_polarisation": {"along a": 3.28, "along b": 3.68, "along c": 3.57}, "birefringence_at_long_wavelengths": 0.24, "birefringence_at_589_nm": 0.396, "abbe_number": null, "onset_of_direct_absorption_at_1_per_μm_eV": 1.98, "onset_above_band_gap_eV": 0.54, "onset_of_direct_absorption_at_10_per_μm_eV": 2.18, "direct_absorption_at_589_nm_per_μm": 3.7, "efficiency_of_an_ideal_solar_cell_0.5_μm_thick_by_direct_absorption_percent": 15.6}, "structure": {"cell": {"a": 3.906, "b": 3.911, "c": 11.808}, "sites": [["Ba", "2q", 0, 0, 0.3171], ["La", "1a", 0, 0, 0], ["Cu", "2t", 0.5, 0.5, 0.1509], ["Co", "1h", 0.5, 0.5, 0.5], ["O", "1d", 0.5, 0, 0.5], ["O", "2r", 0, 0.5, 0.1351], ["O", "2s", 0.5, 0, 0.1335], ["O", "2t", 0.5, 0.5, 0.3477]], "relaxed_in": "r²SCAN+U (U = 2.3 eV on Co)", "starting_structure": "a calculated one from the Materials Project"}, "ground_state": {"method": "r²SCAN+U", "program": "dft", "energy_above_hull_meV_per_atom": 21, "magnetic_order": "antiferromagnetic"}, "notes_on_the_results": {"notes": ["Every transition is moved up by 1.18 eV, which makes the least direct gap 1.73 eV, as in HSE06. The band gap in HSE06 is 1.45 eV, and without phonons nothing is absorbed between the two.", "The transition across r²SCAN+U's least direct gap is forbidden or nearly so: its Kane energy 2|p|²/m is under 0.01 eV. The first transition at that point whose mean Kane energy is 1 eV or more lies 2.77 eV higher.", "Some polarisation reaches 1 per μm at 1.96 eV, and at 2.21 eV all of them do, a spread of 0.25 eV. By axis, it is first reached at 2.17 eV along a, 2.21 eV along b and 1.96 eV along c.", "Up to 9 eV, the mean ε₂, smoothed by 0.1 eV, has peaks of 13 at 2.5 eV and 3.4 at 5.5 eV.", "Light of 589 nm lies above the direct gap, so the index there is the real part of a complex one, which we haven't tested and which can change fast with the wavelength. The mean index doesn't rise from 656 nm to 486, where it is 3.09 and 2.79, so it has no Abbe number.", "Sunlight (AM1.5G) offers 31.0 mA/cm² above the band gap of 1.45 eV, of which a film 500 nm thick on a mirror, with no reflection at its front, absorbs 15.0 by direct transitions. With only the radiative loss of a perfect absorber with that gap, a film's efficiency would be 15.6%. That is as uncertain as the absorption near the edge.", "The shift exceeds the gap that it corrects, so the strength of the absorption near the edge is uncertain. Where that absorption is strong, the index is uncertain too, even at long wavelengths. In a magnet one shift for all transitions is crude, and those within an ion's own shell, which colour many such crystals, are missing. Its magnetic order, with its orbitals, has less symmetry than the given structure, and so adds to any difference between polarisations. Domains, or warmth, would average that part out. r²SCAN+U misplaces the f levels of La, so the transitions from or to them are unreliable.", "The remaining notes are on the crystal's structure and ground state.", "The crystal has moments on Cu, which has no U, and in our tests on such compounds so narrow a gap in r²SCAN+U was typically a seventh of HSE06's."]}, "run_times": {"this_property": ["HSE06 single point with band energies (26 atoms, 30 k-points, bands at 5 k-points, spin-polarised): 2.3 min on 16 vCPUs (AMD EPYC).", "r²SCAN+U single point with independent-particle optics (26 atoms, 100 k-points, 50-point k-mesh for the optics, 260 bands, k·p interpolation between the k-points, spin-polarised): 2.4 min on 16 vCPUs (AMD EPYC).", "r²SCAN+U single point with independent-particle optics (26 atoms, 100 k-points, 1 k-point for the optics, 88 empty bands, spin-polarised): 1.9 min on 16 vCPUs (AMD EPYC).", "Together these used 1.7 vCPU-hours."]}}